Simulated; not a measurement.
{"formula": "Ce8CrS17", "space_group": "C2/m", "property": "relaxed structure and formation energy", "method": {"name": "r²SCAN", "program": "dft", "known_error": "On magnetic metals in our tests, it missed measured formation enthalpies by 0.08 eV per atom and volumes by 2% on average. Its competing phases and elements may have used any of our builds. Put on one zero, their energies agreed within 0.13 meV per atom in nine of ten, but about one magnetic run in fifty ended in another state."}, "notes": ["A learned potential took the relaxation's first steps, and DFT finished it. No distortion of lower symmetry was looked for, except any that an order of spins or orbitals brings, so the crystal may be unstable against one.", "The hull is built from a list of measured and predicted phases of these elements, in the same method. Most of those were relaxed by a learned potential and then loosely by DFT, which in a few left the potential's cell as it was.", "In our tests the cohesive energies of 22 transition metals missed by 0.4 eV per atom on average, and a compound carries its elements' errors in proportion.", "The states at the Fermi level are averaged over about 0.1 eV.", "A label such as Ce1 counts that element's sites, in the structure's order.", "The formation energy is relative to fcc Ce, antiferromagnetic bcc Cr and orthorhombic S₈.", "Our list of phases has no other structure of this formula, so none was compared.", "r²SCAN leaves the 4f electron of trivalent Ce at the Fermi level, which can make an insulator a metal. A partly filled 4f shell has several states in r²SCAN, and a calculation can end in one that is up to 0.1 eV per atom above the lowest.", "Without a U, r²SCAN can turn an insulating sulfide or selenide with moments into a metal, as r²SCAN did GaV₄S₈ in our tests, though most such metals had no gap in HSE06 either.", "r²SCAN can give a metal moments that are too large, or that the real one lacks, and can choose the wrong order.", "The moment on Ce is the spin alone, without the orbital moment, which opposes the spin and is usually larger."], "caution": "Some of these results are doubtful; see the notes after them.", "structure": {"cell": {"a": 13.391, "b": 8.504, "c": 10.552, "beta": 100.78}, "sites": [["Ce", "4i", 0.2057, 0, 0.4553], ["Ce", "4i", 0.317, 0, 0.9753], ["Ce", "8j", 0.0585, 0.2452, 0.705], ["Cr", "2a", 0, 0, 0], ["S", "2c", 0, 0, 0.5], ["S", "4i", 0.0572, 0, 0.2246], ["S", "4i", 0.2074, 0, 0.7183], ["S", "4i", 0.3025, 0, 0.2448], ["S", "4i", 0.4794, 0, 0.8279], ["S", "8j", 0.1267, 0.3031, 0.4677], ["S", "8j", 0.1293, 0.188, 0.9701]], "relaxed_in": "r²SCAN", "before_relaxation": {"source": "a guess, made by putting other elements into another crystal's structure, and relaxing or resizing it with learned potentials", "space_group": "C2/m", "cell": {"a": 13.372, "b": 8.503, "c": 10.524, "beta": 101.22}, "sites": [["Ce", "4i", 0.2057, 0, 0.4556], ["Ce", "4i", 0.3184, 0, 0.9771], ["Ce", "8j", 0.0581, 0.2446, 0.7044], ["Cr", "2a", 0, 0, 0], ["S", "2c", 0, 0, 0.5], ["S", "4i", 0.0571, 0, 0.2246], ["S", "4i", 0.2076, 0, 0.7213], ["S", "4i", 0.3037, 0, 0.243], ["S", "4i", 0.479, 0, 0.8314], ["S", "8j", 0.1272, 0.3029, 0.4685], ["S", "8j", 0.1303, 0.1888, 0.9727]]}}, "values": {"formation_energy_eV_per_atom": -1.987, "energy_above_hull_meV_per_atom": 18, "cohesive_energy_eV_per_atom": 5.28, "band_gap_eV": 0.0, "states_at_fermi_level_per_eV_per_atom": 0.44, "unenhanced_sommerfeld_coefficient_mJ_per_K2_per_mol_of_atoms": 1.05, "density_g_per_cm3": 4.83, "volume_Å3_per_atom": 22.7, "magnetic_order": "ferromagnetic", "kind_of_order_is_decided_in_this_method": false, "net_moment_μB_per_formula_unit": 4.0, "dimensions_of_bonding": 3, "is_polar": false, "nearest_neighbours_Å": {"Cr–S": 2.35, "Ce–S": 2.77}, "neighbours": {"Ce1": "8 S at 2.77 to 2.88 Å", "Ce2": "8 S at 2.78 to 3.10 Å", "Ce3": "8 S at 2.78 to 3.00 Å", "Cr": "6 S (2 at 2.35 and 4 at 2.42 Å) [CrS₆ octahedron, angles 83 to 97°]", "S1": "6 Ce (2 at 2.88 and 4 at 3.00 Å)", "S2 and S7": "1 Cr at 2.35 to 2.42 Å and 3 Ce at 2.78 to 2.97 Å", "S3, S4 and S6": "4 Ce at 2.77 to 2.89 Å", "S5": "4 Ce (2 at 2.83, 1 at 2.90 and 1 at 3.10 Å)"}, "shortest_distances_of_other_pairs_Å": {"Ce–Cr": 3.94}, "lowest_mixture_of_other_formulas": [{"formula": "Ce3S5", "space_group": "Pnma", "share_of_atoms": 0.654, "formation_energy_eV_per_atom": -2.314, "structure_is_by_analogy": true}, {"formula": "CeS3", "space_group": "P2_1/m", "share_of_atoms": 0.25, "formation_energy_eV_per_atom": -1.567, "structure_is_by_analogy": true}, {"formula": "Cr2S3", "space_group": "R-3", "share_of_atoms": 0.096, "formation_energy_eV_per_atom": -1.044, "structure_is_from": "the Materials Project"}], "energy_above_that_mixture_meV_per_atom": 18}, "notes_on_the_results": {"notes": ["Through its 8 S, Ce1 shares faces with 4 Ce, edges with 4 Ce, and corners with 5 Ce and 1 Cr. Through its 8 S, Ce2 shares faces with 2 Ce, edges with 5 Ce and 1 Cr, and corners with 4 Ce and 2 Cr. Through its 8 S, Ce3 shares faces with 5 Ce, edges with 3 Ce and 1 Cr, and corners with 3 Ce. Through its 6 S, Cr shares edges with 6 Ce, and corners with 6 Ce.", "The relaxed crystal is itself among the listed phases, one built by analogy with a form of CrU₈S₁₇.", "The magnetic order is undecided, since the lowest states are too close to rank with confidence.", "Any gap is under 0.05 eV. Its Fermi level lies less than 0.1 eV above a gap of about 0.4 eV, with 1 electron between them for every 26 atoms."]}, "run_times": {"relaxation_and_ground_state": ["The learned potential PET-OMat, first guess at the structure, which DFT may not use (26 atoms): 7 s on 4 vCPUs (AMD EPYC).", "r²SCAN single point, 21 runs: from 19 s (26 atoms, 84 k-points, light settings) to 5.2 min (52 atoms, 98 k-points, spin-polarised) on 16 vCPUs, summing to 37 min.", "r²SCAN relaxation (26 atoms, 72 k-points, spin-polarised, 6 steps): 2.9 min on 16 vCPUs (Intel Xeon).", "r²SCAN single point with band energies, 2 runs (26 atoms, 196 k-points, spin-polarised): 1.7 min (bands at 151 k-points) and 1.7 min (bands at 16 k-points) on 16 vCPUs.", "Together these used 12 vCPU-hours."]}}